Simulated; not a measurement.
{"formula": "TiNb2B2", "space_group": "P4/mbm", "property": "orbital make-up of the electronic states", "method": {"name": "r²SCAN, with Löwdin's projections of the states", "program": "our DFT code", "known_error": "In our tests on 61 crystals, our DFT code and VASP agreed within 0.05 eV on a centre and 1 point on a share nine times in ten, but another choice of orbitals often changes a share by 10 to 60% of itself, and typically moves a centre by 0.1 eV, or by 0.3 for an early metal's d and 0.7 for a metal's p."}, "notes": ["Our DFT code projects the states on free atoms' orbitals, made orthogonal by Löwdin's method, and our own script averages over energy, so counts and shares are approximate.", "A shell's centre is the mean energy of the middle 80% of its filled states, over all its element's atoms, and its marks are the means around their 10% and 90% points. Its count includes its share of the bonds, so a formally empty shell has one too.", "Energies are from the Fermi level, and states are counted down to −17 eV. A shell may have gaps between its marks, so its centre is a mean and needn't be a level. Weight in a distant band can pull a mark far out, and the centre too.", "Densities of states are of both spins, and are converged to about 5%, except beside narrow peaks and in dips. Those at the Fermi level are averaged over about 0.1 eV, so beside a steep edge they take in its tail.", "The rest of the states lies in shells that aren't named, such as most elements' outer s, or in no orbital, as between the atoms. Most metals' empty p shells aren't projected on, so their neighbours' counts and shares take in part of that weight."], "values": {"filled_shells": {"Ti 3d": {"electrons_per_atom": 2.8, "centre_eV": -1.39, "lower_mark_eV": -4.1, "upper_mark_eV": -0.2}, "Nb 4d": {"electrons_per_atom": 4.2, "centre_eV": -2.26, "lower_mark_eV": -5.9, "upper_mark_eV": -0.4}, "B 2p": {"electrons_per_atom": 2.5, "centre_eV": -3.05, "lower_mark_eV": -6.2, "upper_mark_eV": -1.3}}, "states_at_the_fermi_level_per_eV_per_atom": 0.64, "mean_states_per_eV_per_atom_in_ranges_from_the_fermi_level": {"−1.5 to 0 eV": 0.69, "−0.3 to 0 eV": 0.85, "0 to 0.3 eV": 0.47, "0 to 1.5 eV": 0.3}, "shares_at_the_fermi_level_percent": {"Nb 4d": 48, "Ti 3d": 36, "B 2p": 8, "the rest": 8}, "states_at_the_fermi_level_per_eV_per_atom_of_its_element": {"Ti 3d": 1.16, "Nb 4d": 0.77, "B 2p": 0.12}}, "structure": {"cell": {"a": 6.122, "c": 3.277}, "sites": [["Ti", "2a", 0, 0, 0], ["Nb", "4h", 0.179, 0.679, 0.5], ["B", "4g", 0.3944, 0.8944, 0]], "relaxed_in": "r²SCAN", "starting_structure": "a calculated one from the Open Quantum Materials Database"}, "ground_state": {"method": "r²SCAN", "program": "our DFT code", "energy_above_hull_meV_per_atom": 0, "magnetic_order": "none"}, "notes_on_the_results": {"notes": ["Within 1.5 eV of the Fermi level the density of states, per eV and atom and averaged over about 0.1 eV, is highest (0.93) at −0.20 eV. Within 1.5 eV of the Fermi level it is lowest (0.20) at +1.20 eV."]}, "run_times": {"this_property": ["Our DFT code, r²SCAN single point with density of states (10 atoms, 396 k-points, 2,420-point k-mesh for the density of states): 14 s on 16 vCPUs (AMD EPYC)."]}}